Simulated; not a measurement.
{"formula": "V3Pt5", "space_group": "P4/mmm", "property": "relaxed structure and formation energy", "method": {"name": "r²SCAN", "program": "our DFT code", "known_error": "On magnetic metals in our tests, it missed measured formation enthalpies by 0.08 eV per atom and volumes by 2% on average. Its competing phases and elements may have used any of our builds. Put on one zero, their energies agreed within 0.13 meV per atom in nine of ten, but about one magnetic run in fifty ended in another state."}, "notes": ["A learned potential took the relaxation's first steps, and DFT finished it. No distortion of lower symmetry was looked for, except any that an order of spins or orbitals brings, so the crystal may be unstable against one.", "The hull is built from a list of measured and predicted phases of these elements, in the same method. Most of those were relaxed by a learned potential and then loosely by DFT, which in a few left the potential's cell as it was.", "In our tests the cohesive energies of 22 transition metals missed by 0.4 eV per atom on average, and a compound carries its elements' errors in proportion.", "The states at the Fermi level are averaged over about 0.1 eV.", "A label such as V1 counts that element's sites, in the structure's order.", "The formation energy is relative to bcc V and fcc Pt.", "Our list of phases has no other structure of this formula, so none was compared."], "caution": "Some of these results are doubtful; see the notes after them.", "values": {"formation_energy_eV_per_atom": -0.604, "energy_above_hull_meV_per_atom": 26, "cohesive_energy_eV_per_atom": 5.91, "band_gap_eV": 0.0, "states_at_fermi_level_per_eV_per_atom": 0.75, "unenhanced_sommerfeld_coefficient_mJ_per_K2_per_mol_of_atoms": 1.77, "density_g_per_cm3": 16.16, "volume_Å3_per_atom": 14.49, "magnetic_order": "antiferromagnetic", "kind_of_order_is_decided_in_this_method": true, "net_moment_μB_per_formula_unit": 0.0, "formation_energy_with_spin_orbit_eV_per_atom": -0.59, "band_gap_with_spin_orbit_eV": 0.0, "states_at_fermi_level_with_spin_orbit_per_eV_per_atom": 0.73, "dimensions_of_bonding": 3, "is_polar": false, "nearest_neighbours_Å": {"V–Pt": 2.66}, "neighbours": {"V1": "8 Pt at 2.67 Å and 4 V at 2.73 Å [cuboctahedron]", "V2": "8 Pt (4 at 2.66 and 4 at 2.73 Å) and 4 V at 2.73 Å [cuboctahedron]", "Pt1": "8 V at 2.73 Å and 4 Pt at 2.73 Å [cuboctahedron]", "Pt2": "4 V at 2.66 Å and 8 Pt (4 at 2.73 and 4 at 2.91 Å) [cuboctahedron]", "Pt3": "4 V at 2.67 Å and 8 Pt (4 at 2.73 and 4 at 2.91 Å) [cuboctahedron]"}, "lowest_mixture_of_other_formulas": [{"formula": "VPt2", "space_group": "Immm", "share_of_atoms": 0.75, "formation_energy_eV_per_atom": -0.615, "structure_is_from": "the Materials Project"}, {"formula": "VPt", "space_group": "Pmma", "share_of_atoms": 0.25, "formation_energy_eV_per_atom": -0.678, "structure_is_from": "the Materials Project"}], "energy_above_that_mixture_meV_per_atom": 26}, "structure": {"cell": {"a": 2.727, "c": 15.583}, "sites": [["V", "1a", 0, 0, 0], ["V", "2h", 0.5, 0.5, 0.3763], ["Pt", "1b", 0, 0, 0.5], ["Pt", "2g", 0, 0, 0.2586], ["Pt", "2h", 0.5, 0.5, 0.1185]], "relaxed_in": "r²SCAN", "before_relaxation": {"source": "a calculated one from the Alexandria database", "space_group": "P4/mmm", "cell": {"a": 2.735, "c": 15.67}, "sites": [["V", "1a", 0, 0, 0], ["V", "2h", 0.5, 0.5, 0.376], ["Pt", "1b", 0, 0, 0.5], ["Pt", "2g", 0, 0, 0.2593], ["Pt", "2h", 0.5, 0.5, 0.1173]]}}, "notes_on_the_results": {"notes": ["The values with spin–orbit coupling rest on a further run, with no atom moved and the spins started along c. All the others leave it out. In our tests on six compounds, our DFT code and VASP differed by 0.01 eV per atom on average in the coupling's effect on the formation energy. The coupling's change in the states at the Fermi level is only rough, above all near a band's edge, since its tetrahedra aren't corrected for the bands' curvature.", "The relaxed crystal is itself among the listed phases, one from Alexandria.", "Only some starts reach its moments, and DFT often gives such a metal moments that the real one lacks, so this one's may not be real.", "The search for the ground state also went on from the structure and moments of another calculation of this crystal, which had ended lower than its usual starts, and whose times aren't counted here."]}, "run_times": {"relaxation_and_ground_state": ["The learned potential PET-OMat, first guess at the structure, which DFT may not use (8 atoms): 8 s on 4 vCPUs (AMD EPYC).", "Our DFT code, r²SCAN single point, 18 runs: from 4 s (8 atoms, 324 k-points, light settings) to 7.7 min (16 atoms, 392 k-points, spin-polarised) on 4 vCPUs, summing to 16 min.", "Our DFT code, r²SCAN single point, 3 runs (16 atoms, spin-polarised): from 10 s (200 k-points, light settings) to 44 s (392 k-points) on 16 vCPUs (AMD EPYC), summing to 88 s.", "Our DFT code, r²SCAN relaxation, 8 runs: from 15 s (8 atoms, 392 k-points, 6 steps) to 4.2 min (16 atoms, 160 k-points, spin-polarised, 7 steps) on 4 vCPUs, summing to 13 min.", "Our DFT code, r²SCAN relaxation, 5 runs: from 10 s (8 atoms, 784 k-points, 4 steps) to 44 s (16 atoms, 392 k-points, spin-polarised, 4 steps) on 16 vCPUs, summing to 2.5 min.", "Our DFT code, r²SCAN relaxation (16 atoms, 392 k-points, spin-polarised, 3 steps): 4 s on one H100 GPU.", "Our DFT code, r²SCAN single point with band energies (16 atoms, 392 k-points, bands at 190 k-points, spin-polarised): 7.0 min on 4 vCPUs (Intel Xeon).", "Our DFT code, r²SCAN single point with density of states (16 atoms, 98 k-points, 784-point k-mesh for the density of states, spin-polarised): 1.8 min on 4 vCPUs (Intel Xeon).", "Our DFT code, r²SCAN+SOC single point with density of states (16 atoms, 98 k-points, 784-point k-mesh for the density of states): 11 min on 16 vCPUs (Intel Xeon).", "Together these used 6.7 vCPU-hours and 4 s of an H100."]}}